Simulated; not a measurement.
{"step": "Rh(cyclo[CCH2CH2CHCHCH2CH2CH])(EtCp)* → Rh(EtCp)* + cyclo[CCH2CH2CHCHCH2CH2CH]*", "abbreviations": {"EtCp": "ethylcyclopentadienyl, C7H9"}, "face": "Rh(211)", "about": "Part of a network of reactions for the thermal atomic layer deposition of Rh on itself. The slab was cut from the crystal at rev-vdW-DF2's lattice (a = 3.811 Å), and is 8.4 Å thick, with its lowest 50% of atoms held. It has (111) terraces three atoms wide, between (100) steps. In rev-vdW-DF2's tests of this slab with Cl, CO and an adatom, a finer k-mesh than the energies' moved an energy of adsorption by up to 0.02 eV (1.3%), a wider cell (where the site was the same) by 0.006 eV (0.4%), and more held layers by 0.03 eV (1.7%), where the percentages are of those energies' mean size. The clean slab has no moment in rev-vdW-DF2, but r²SCAN+rVV10 has a magnetic state that is 2 meV an atom lower, which isn't used.", "method": "Plane-wave PAW DFT in our DFT code. rev-vdW-DF2 made the structures and vibrations, from starts that learned potentials proposed, and r²SCAN+rVV10, optB88-vdW and RPBE are single points on those structures. optB88-vdW is close kin to rev-vdW-DF2, so their agreement shows little, and RPBE has no dispersion, so it binds large fragments too weakly. A star marks what is adsorbed. Each fragment is alone in its cell on a clean face, where a film that grows is crowded and rough. Energies are electronic, with no zero-point energy unless they say so. The slab is Rh120, with its lowest 60 atoms held, in a cell of 1.78 nm² by 27.5 Å, with a dipole correction. Its k-mesh is 2×2 shifted for structures and 2×2 shifted for energies, which are extrapolated from a Gaussian smearing of 0.2 eV. Each energy had a search for lower electronic states. rev-vdW-DF2's also tested for a magnet, and the other methods have spin only where it found one. Wavenumbers are with the slab held still, so by the reduced mass the stretch of a bond to one of its atoms is too low, by up to about half where that atom is much the lighter. Reactants and products are each at their lowest found, and apart, from runs that aren't among those timed here. Atoms count as bonded within 1.22 times the sum of their covalent radii plus 0.1 Å, and hollows of different stacking aren't told apart.", "search": "The learned potential PET-MAD began 64 scans, and refined the lowest. Another learned potential climbed from 32 copies of the lowest tops. A second search began from a low pose of Rh(cyclo[CCH2CH2CHCHCH2CH2CH])(EtCp)* that DFT had relaxed. DFT tried 1 of the lowest paths, and a lower one may exist. Moves between sites and conformers are taken to be faster than the step. One calculator jumped between all these structures, which is the likely cause of any warning on its trajectory's energy.", "known_errors": ["Against 15 barriers of small molecules on Ru, Rh, Ir and NiAl, derived from measurements (three are those of functionals that match molecular beams, one of them RPBE), the mean absolute error was 0.41 eV (46% of the mean size) in rev-vdW-DF2, 0.50 (55%) in r²SCAN+rVV10, 0.35 (39%) in optB88-vdW and 0.16 (18%) in RPBE. On average rev-vdW-DF2 put the 7 from the gas 0.56 eV (77%) too low, the 5 splittings on the surface 0.29 eV (31%) too low and the 3 recombinations 0.28 eV (22%) too high. In rev-vdW-DF2, 29 differences between them of over 0.2 eV (0.87 on average) were 58% off, and 86% had the right sign. So rev-vdW-DF2 missed our pass mark (0.2 eV and 25%, with differences under 50% off and 85% right in sign). RPBE met it. Trends between faces are barely tested. No measured case had a halogen, a precursor or a large ligand, or was on Mo or a silicide.", "In all 26 whole reactions that were checked against tabulated enthalpies (of metal halides, carbonyls and RuO₄), all four methods put the way from the gaseous precursor to the film too far uphill, by a mean 1.6 to 1.9 eV a molecule (47% to 57% of the mean size). Their spread doesn't show this error, and how it's shared among the steps is unknown.", "A random 162 steps were searched again on PET-MAD alone, about three times as hard and from another seed. In rev-vdW-DF2 its top was over 0.1 eV lower (about 14% of a typical barrier) in 24, and that much higher in 11. Only 10 of the lower ones were converged saddles that lead to the products, and those were at most 0.5 eV lower.", "As a test of the program alone, VASP made r²SCAN+rVV10 single points on the same structures for 1099 steps of smaller fragments without spin. Its barriers differed from our DFT code's by a mean 0.004 eV (0.6% of their mean size), and by at most 0.03."], "outcome": "The top is a saddle that was converged on DFT's forces, with a negative curvature along its mode. DFT relaxations from its two sides gave the structures before and after it. Those could stop at 0.05 eV/Å, so either may be a shelf and no true minimum. The saddle's mode hardly changes the reacting Rh–C distance, so it's mainly another motion, such as a turn, a slide or an approach to the slab.", "reaction_energy_eV": {"rev-vdW-DF2": -0.42, "r²SCAN+rVV10": -0.46, "optB88-vdW": -0.44, "RPBE": -0.74, "range": "0.32 eV, 62% of their mean size (0.04 eV without RPBE)", "signs": "agree"}, "in_rev-vdW-DF2": {"apart": {"Rh(cyclo[CCH2CH2CHCHCH2CH2CH])(EtCp)*": "Rh to 5 Rh; C to 1 Rh (×4); C to 2 Rh (×2); H to 1 Rh (×2)", "Rh(EtCp)*": "Rh to 5 Rh; C to 1 Rh (×4)", "cyclo[CCH2CH2CHCHCH2CH2CH]*": "C to 2 Rh (×3); H to 1 Rh (×2); C to 1 Rh"}, "along_the_path": {"before": {"eV_against_the_top_on_the_structures_mesh": -0.31, "parting_Rh1–C29_Å": 2.29, "bonded": "Rh to 5 Rh; C to 1 Rh (×4); C to 2 Rh (×2)"}, "top": {"eV_against_the_top_on_the_structures_mesh": 0.0, "parting_Rh1–C29_Å": 3.4, "bonded": "Rh to 5 Rh; C to 1 Rh (×5); C to 2 Rh; H to 1 Rh"}, "after": {"eV_against_the_top_on_the_structures_mesh": -0.13, "parting_Rh1–C29_Å": 3.48, "bonded": "Rh to 5 Rh; C to 1 Rh (×5); C to 2 Rh"}}, "at_the_top": {"bonds_to_the_slab_Å": {"Rh1–Rh(s)": [2.51, 2.53, 2.57, 2.63, 2.65], "C9–Rh(s)": [2.27], "C12–Rh(s)": [2.23], "C14–Rh(s)": [2.06], "C16–Rh(s)": [2.24], "C18–Rh(s)": [2.02, 2.09], "C19–Rh(s)": [2.19], "H20–Rh(s)": [2.0]}, "own_bonds_Å": {"C2–C6": 1.52, "C6–C9": 1.5, "Rh1–C10": 2.04, "C9–C10": 1.5, "C10–C12": 1.49, "C12–C14": 1.48, "C9–C16": 1.44, "C14–C16": 1.47, "C18–C19": 1.44, "C19–H20": 1.15, "C19–C21": 1.52, "C21–C24": 1.53, "C24–C27": 1.5, "C27–C29": 1.35, "C29–C31": 1.5, "C18–C34": 1.51, "C31–C34": 1.55}, "bader_charge_e": -0.32, "bader_charges_e": {"Rh1": 0.1, "C2": 0.02, "C6": 0.05, "C9": -0.06, "C10": -0.1, "C12": -0.09, "C14": -0.1, "C16": -0.11, "C18": -0.21, "C19": -0.15, "C21": 0.05, "C24": 0.03, "C27": -0.06, "C29": -0.04, "C31": 0.05, "C34": 0.05}, "work_function_eV": {"clean": 5.14, "with_it": 4.14}, "d_band_centre_of_the_bonded_atoms_when_clean_eV": -1.75, "largest_move_of_a_slab_atom_Å": 0.28, "structure_Å": "Rh1 0.00 0.00 0.72; C2 2.02 -4.57 2.41; H3 2.57 -4.90 1.50; H4 2.76 -4.43 3.22; H5 1.35 -5.39 2.69; C6 1.23 -3.29 2.14; H7 0.69 -2.99 3.05; H8 0.43 -3.51 1.39; C9 2.02 -2.10 1.67; C10 1.49 -0.72 1.91; H11 0.92 -0.63 2.87; C12 2.63 0.21 1.74; H13 2.60 1.18 2.24; C14 3.87 -0.59 1.81; H15 4.68 -0.31 2.50; C16 3.46 -2.00 1.69; H17 4.10 -2.83 2.05; C18 -3.08 2.35 1.60; C19 -4.39 1.76 1.50; H20 -5.20 2.51 1.19; C21 -5.03 0.73 2.43; H22 -5.11 1.18 3.44; H23 -6.06 0.59 2.08; C24 -4.40 -0.66 2.51; H25 -4.59 -1.17 1.53; H26 -4.96 -1.27 3.24; C27 -2.93 -0.80 2.80; H28 -2.53 -1.79 2.52; C29 -2.08 0.06 3.40; H30 -1.05 -0.29 3.53; C31 -2.38 1.44 3.91; H32 -3.38 1.49 4.35; H33 -1.67 1.68 4.72; C34 -2.24 2.54 2.83; H35 -1.18 2.64 2.53; H36 -2.52 3.51 3.30; Rh(s) -0.12 1.48 -1.38; Rh(s) 0.45 -1.25 -1.42; Rh(s) 2.32 0.57 -0.44; Rh(s) -2.34 1.04 0.15; Rh(s) -1.78 -1.65 0.01; Rh(s) 2.83 -2.14 -0.45; Rh(s) 4.77 -0.31 -0.02; Rh(s) -2.84 3.65 0.07; Rh(s) -4.77 1.87 -0.65"}}, "notes": ["Whatever has over nine atoms other than H is in a wider cell than the rest. Each energy is taken against its own cell's clean slab."], "doubts": ["Some of these results are doubtful; see the notes after them."], "notes_on_the_results": {"doubts": ["Rh(cyclo[CCH2CH2CHCHCH2CH2CH])(EtCp)* has a ring that lies on the slab, and holds its Rh by only one carbon, so it's well on the way to splitting.", "Rh(EtCp)* has a ring that lies on the slab, and holds its Rh by only one carbon, so it's well on the way to splitting."]}, "run_times": ["a search for a fragment's poses with the learned potential PET-MAD (156 atoms): 3,430 s on 16 vCPUs (Intel Xeon).", "a search for a step's saddles with the learned potential PET-MAD, 2 runs (156 atoms): 2,864 to 6,460 s each on 16 vCPUs (AMD EPYC, AMD EPYC 9755).", "rev-vdW-DF2 search for a saddle and its ends in our DFT code, with the learned potential PET-MAD choosing the steps, 4 runs (156 atoms): 2,688 to 12,408 s each on 16 vCPUs (AMD EPYC 9755, Intel Xeon).", "rev-vdW-DF2 relaxation of a slab in our DFT code (120 atoms): 124 s on 16 vCPUs (AMD EPYC).", "rev-vdW-DF2 single point on a slab in our DFT code, with a search for lower electronic states, 3 runs (120 to 156 atoms): 92 to 1,758 s each on 16 vCPUs (AMD EPYC, Intel Xeon).", "r²SCAN+rVV10 single point on a slab in our DFT code, with a search for lower electronic states, 2 runs (120 to 156 atoms): 231 to 544 s each on 16 vCPUs (AMD EPYC, Intel Xeon).", "optB88-vdW single point on a slab in our DFT code, with a search for lower electronic states, 2 runs (120 to 156 atoms): 150 to 206 s each on 16 vCPUs (AMD EPYC, Intel Xeon).", "RPBE single point on a slab in our DFT code, with a search for lower electronic states, 2 runs (120 to 156 atoms): 76 to 275 s each on 16 vCPUs (AMD EPYC, Intel Xeon).", "searches for saddles and their ends with a learned potential, and not DFT (156 atoms): 33 s on one shared H100.", "rev-vdW-DF2 force constants of an adsorbate by finite differences in our DFT code, 6 runs (156 atoms): 1,726 to 4,735 s each on 16 vCPUs (AMD EPYC, Intel Xeon)."]}